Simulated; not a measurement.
{"formula": "Ni5Ga", "space_group": "Cmmm", "property": "Bader charges", "method": {"name": "r²SCAN, with Bader's analysis of the density", "program": "our DFT code", "known_error": "In our tests on over 100 crystals, our DFT code's and VASP's mean charges of an element differed by 0.01 e in the median, and by about 0.3 e at most, in perchlorates, where our DFT code's match a calculation with all the electrons."}, "notes": ["Sites are numbered by element in the order of the structure's list, and are given only where an element's atoms differ by 0.05 e or more.", "A Bader charge is not an oxidation state: in a salt it's usually smaller, and in an alloy it also counts how the atoms share the space.", "Our own script averages the atoms' charges, and gives any maximum of the density on a bond between two like atoms of a non-metal or metalloid to those atoms.", "Electrons between the atoms, as in an electride, count as an atom's unless the density has a maximum there.", "The remaining notes are on the crystal's structure and ground state.", "r²SCAN can give a metal moments that are too large, or that the real one lacks, and can choose the wrong order."], "structure": {"cell": {"a": 3.543, "b": 10.493, "c": 3.513}, "sites": [["Ni", "2a", 0, 0, 0], ["Ni", "4i", 0, 0.3307, 0], ["Ni", "4j", 0, 0.1678, 0.5], ["Ga", "2c", 0.5, 0, 0.5]], "relaxed_in": "r²SCAN", "starting_structure": "a calculated one from the Alexandria database"}, "values": {"mean_charges_e": {"Ni": -0.09, "Ga": 0.45}, "charges_of_unlike_sites_e": {"Ni1": -0.13, "Ni2": -0.09, "Ni3": -0.07}, "mean_basin_volumes_Å3": {"Ni": 10.9, "Ga": 10.9}}, "ground_state": {"method": "r²SCAN", "program": "our DFT code", "energy_above_hull_meV_per_atom": 17, "magnetic_order": "ferromagnetic"}, "run_times": {"this_property": ["Our DFT code, r²SCAN single point with Bader charges (6 atoms, 1,344 k-points, spin-polarised): 92 s on 4 vCPUs (AMD EPYC)."]}}